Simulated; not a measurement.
{"formula": "CuInO2", "space_group": "R-3m", "property": "the optical frequencies, with the atoms that move in each", "method": {"name": "lattice dynamics at Γ, starting from the crystal as relaxed in HSE06", "program": "our DFT code", "run_in": "HSE06", "as_run": ["Our DFT code calculated the vibrations at Γ by perturbation theory in HSE06, for the relaxed crystal."], "in_general": "The harmonic frequencies at the zone centre of the primitive cell are calculated in the ground state's own method and magnetic order, for a metal or an insulator. They leave out the longitudinal shift, anharmonicity and the rest of the zone, so they can't show that a crystal is stable. Against 15 or more crystals' measurements, r²SCAN's and HSE06's highest frequency was typically 2 or 3% off, more if soft. Our DFT code gives the force constants, or VASP the forces on displaced atoms, from which our own scripts take them. The scripts impose the crystal's symmetry and the acoustic sum rule, and find the modes."}, "notes": ["Our DFT code calculated the vibrations at Γ by perturbation theory in HSE06, for the relaxed crystal."], "structure": {"cell": {"a": 3.31, "c": 17.341}, "sites": [["Cu", "3a", 0, 0, 0], ["In", "3b", 0, 0, 0.5], ["O", "6c", 0, 0, 0.106]], "relaxed_in": "HSE06", "starting_structure": "a measured one from the Crystallography Open Database"}, "values": {"lowest_optical_vibration_at_Γ_in_cm⁻¹": 126, "highest_vibration_at_Γ_without_the_longitudinal_shift_in_cm⁻¹": 675}, "notes_on_the_results": {"notes": ["Optical vibrations at Γ in cm⁻¹, each with the element that has the largest share of its kinetic energy: 126 (×2, 68% Cu), 274 (49% Cu), 343 (×2, 100% O), 372 (×2, 83% O), 611 (78% O), 675 (100% O). In a polar crystal these are the transverse frequencies.", "Each element's frequency in cm⁻¹, if one of its atoms moved in every primitive cell, all in step, with the other atoms held, as a root mean square over sites and directions: Cu 217, In 173 and O 450. That leaves out the forces between an atom and its own copies, the nearest 3.3 Å away, so an atom that moved alone could be far faster. The root mean square of all the frequencies at Γ, with the three acoustic ones as zero, is 347 cm⁻¹."]}, "run_times": {"this_calculation": ["Our DFT code, HSE06 DFPT Γ-point phonons with their ground state (4 atoms, 500 k-points): 2.4 min on 16 vCPUs (AMD EPYC)."]}}